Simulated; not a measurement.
{"material": "amorphous Si₇₅Ca₂₅ oxide", "nominal_atomic_percent": {"Ca": 9.09, "O": 63.64, "Si": 27.27}, "how_its_cells_were_made": "The learned potential PET-MAD-S 1.6 cooled 6 melts of about 99 atoms (starting temperature 4000 to 4400 K) at 88 to 98 K/ps, with its pressure corrected to DFT's, to 45% of their starting temperature, and then to 300 K in a few ps. VASP, in r²SCAN+rVV10 without spin, then relaxed each glass's atoms and volume at 0 K. Springs kept the hot anions from pairing. So fast a quench leaves more disorder than a real glass has, and the composition may really crystallise or unmix.", "cell": "Number 4 of 6. One cell's values scatter about the glass's.", "atoms_in_the_cell": {"Ca": 9, "O": 63, "Si": 27}, "structure": {"method": "A learned potential's quench, last relaxed in r²SCAN+rVV10 by our DFT code.", "cubic_cell_side_angstrom": 11.027, "positions_angstrom": {"Ca": [[2.53, 6.64, 7.68], [0.33, 7.04, 5.02], [10.9, 10.93, 6.5], [3.31, 8.06, 3.35], [7.44, 8.67, 2.3], [8.08, 0.77, 0.54], [4.25, 0.62, 2.86], [9.6, 8.75, 10.48], [6.42, 7.04, 6.34]], "O": [[0.49, 3.51, 3.89], [4.02, 4.67, 0.51], [0.46, 7.32, 0.52], [5.19, 6.87, 10.7], [2.31, 6.46, 9.79], [8.67, 4.77, 9.38], [10.99, 0.97, 8.38], [3.08, 4.13, 3.73], [9.05, 7.31, 1.27], [3.56, 0.17, 9.59], [9.06, 9.75, 6.27], [0.69, 5.58, 6.9], [3.92, 8.92, 5.72], [2.51, 8.94, 10.65], [5.37, 9.5, 3.54], [6.55, 4.49, 3.0], [7.09, 7.01, 4.02], [7.81, 3.37, 5.81], [1.11, 10.61, 1.68], [2.95, 9.02, 8.12], [9.64, 2.49, 10.29], [0.24, 4.23, 9.2], [7.11, 6.85, 8.89], [4.71, 0.37, 5.26], [2.67, 10.26, 3.68], [8.34, 5.73, 6.99], [10.43, 1.44, 2.2], [2.97, 7.01, 1.25], [7.33, 0.8, 6.34], [6.41, 9.42, 6.02], [7.41, 9.46, 10.98], [2.55, 6.49, 4.84], [7.41, 9.89, 8.33], [8.6, 10.64, 2.68], [9.3, 1.36, 4.69], [9.89, 10.95, 10.57], [1.22, 8.72, 6.25], [3.95, 2.1, 7.03], [5.11, 9.16, 9.53], [4.59, 2.39, 10.58], [7.09, 2.53, 1.29], [8.97, 3.6, 2.91], [4.71, 0.08, 0.92], [4.81, 6.64, 7.91], [2.01, 2.06, 2.26], [3.48, 4.58, 6.41], [5.03, 5.69, 4.74], [9.68, 5.1, 4.91], [5.16, 6.54, 2.26], [10.01, 3.56, 7.03], [0.01, 10.7, 4.04], [9.71, 7.24, 8.87], [2.57, 1.89, 4.75], [10.21, 4.92, 0.45], [2.41, 11.03, 6.52], [3.3, 3.92, 8.95], [6.21, 0.5, 9.88], [1.0, 8.34, 3.23], [5.69, 4.66, 9.51], [10.74, 5.75, 2.73], [6.93, 2.04, 3.86], [0.9, 1.56, 10.93], [1.54, 3.08, 7.22]], "Si": [[3.4, 1.11, 5.9], [8.95, 4.43, 6.21], [4.41, 3.9, 10.15], [1.99, 7.41, 10.98], [7.66, 10.25, 6.76], [1.98, 2.94, 3.64], [3.09, 3.4, 7.46], [9.75, 0.47, 3.37], [0.38, 4.18, 7.59], [1.19, 9.92, 3.17], [0.84, 1.16, 1.45], [10.33, 6.35, 1.23], [3.52, 9.57, 9.54], [7.39, 3.15, 2.68], [3.47, 5.2, 4.91], [8.59, 6.2, 8.62], [7.82, 1.85, 5.21], [5.15, 9.82, 5.07], [2.6, 9.41, 6.59], [5.63, 6.28, 9.23], [9.94, 4.08, 10.12], [6.08, 5.92, 3.48], [6.55, 9.92, 9.71], [4.35, 6.21, 0.87], [4.73, 0.81, 10.55], [10.65, 1.17, 9.9], [10.2, 4.42, 3.51]]}}, "density": {"method": "The volume that VASP's r²SCAN+rVV10 gave after the learned potential's quench.", "known_error": "It was 4% from the measured density (root mean square) in 45 oxide glasses and dense films.", "g_per_cm3": 2.63}, "thermal_conductivity": {"method": "Calculated by the harmonic theory of Allen and Feldman, in r²SCAN+rVV10 without spin, by our plane-wave PAW DFT code. That relaxed the cell's atoms again at its volume, to 0.003 eV/Å, and found its force constants by perturbation theory, at 500 eV and Γ. They were interpolated to 4×4×4 wavevectors, with the long-ranged forces of the Born charges. A mode's diffusivity sums its couplings to the others by the heat flux, and we gave that sum's delta function a Gaussian's standard deviation of 1.4 meV, which is four spacings of the lower half of the modes. The modes have Bose–Einstein statistics, and the structure is frozen at every temperature. Anharmonicity, the long free paths of sound waves, any electrons' heat and a film's interfaces are left out.", "known_error": "It usually reads low, and it failed its check on films. For about 55 bulk oxide glasses at room temperature, it gave a median 0.8 of the measured value, and 0.65 to 1.1 for eight in ten. About a quarter of those were measured as diffusivities, which we multiplied by our own heat capacities. For 19 oxide and nitride films the median was 0.8 too, but that range was 0.5 to 1.6, and it predicted the changes between one laboratory's films no better than assuming none. In–Zn and In–Ga–Zn oxides read 0.45 to 0.75, and no oxide of Hf or Zr could be checked. Other temperatures are nearly unchecked, and the cold values can be much lower still, as Si₃N₄'s was at 100 K.", "at_300_k_w_per_m_k": 0.829, "along_x_y_and_z_at_300_k_w_per_m_k": [0.759, 0.866, 0.862], "by_temperature_w_per_m_k": {"100 K": 0.433, "150 K": 0.59, "200 K": 0.696, "250 K": 0.772, "300 K": 0.829, "400 K": 0.909, "500 K": 0.96, "600 K": 0.993}}, "dielectric_response": {"method": "Perturbation theory in r²SCAN+rVV10 by our DFT code, on a shifted 2×2×2 mesh, with the ions' part from the harmonic modes at Γ. One soft mode can dominate that part in a cell.", "known_error": "These weren't themselves checked against measurements. In 356 oxide cells both constants were a median 2% above those of a method in VASP, whose static constant erred by about 25% against measured oxides. That one was 1.6 to 1.8 times too high for five of nine films with much La or Zr, and only 0.4 to 0.6 of the four highest measured constants, those of Nb₂O₅, SrTa₂O₆, LaLuO₃ and a bismuth borate.", "electronic_dielectric_constant": 2.48, "static_dielectric_constant": 6.4, "mean_born_charges_e": {"Ca": 2.35, "O": -1.69, "Si": 3.17}}, "run_times": ["r²SCAN+rVV10 relaxation, perturbation theory with a field and Allen–Feldman sums in our DFT code (99 atoms): 493 s on 16 vCPUs (AMD EPYC)."]}